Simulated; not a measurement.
{"formula": "Ca2(BO3)Cl", "space_group": "P2_1/c", "property": "orbital make-up of the electronic states", "method": {"name": "r²SCAN, with Löwdin's projections of the states", "program": "our DFT code", "known_error": "In our tests on 61 crystals, our DFT code and VASP agreed within 0.05 eV on a centre and 1 point on a share nine times in ten, but another choice of orbitals often changes a share by 10 to 60% of itself, and typically moves a centre by 0.1 eV, or by 0.3 for an early metal's d and 0.7 for a metal's p."}, "notes": ["Our DFT code projects the states on free atoms' orbitals, made orthogonal by Löwdin's method, and our own script averages over energy, so counts and shares are approximate.", "A shell's centre is the mean energy of the middle 80% of its filled states, over all its element's atoms, and its marks are the means around their 10% and 90% points. Its count includes its share of the bonds, so a formally empty shell has one too.", "What a shell has below the lowest energy that is counted, as in the 2s bands of N, O and F, is left out, so its count can be short.", "Energies are from the valence-band top, and states are counted down to −12 eV. A shell may have gaps between its marks, so its centre is a mean and needn't be a level. Weight in a distant band can pull a mark far out, and the centre too.", "The shares of the highest filled and the lowest empty state are means over any states that are degenerate with them. Those within 0.3 eV can differ, since a flatter band nearby can outweigh that state.", "The empty d shell of Ca is projected on for the shares, and not for the counts.", "The d shell of Ca is wide enough to take in part of the neighbours' states, so its weight in the filled states can be too high.", "The remaining notes are on the crystal's structure and ground state.", "The gap in r²SCAN is typically 20 to 30% too narrow, by our tests."], "caution": "Some of these results are doubtful; see the notes after them.", "values": {"filled_shells": {"B 2p": {"electrons_per_atom": 1.0, "centre_eV": -3.94, "lower_mark_eV": -4.4, "upper_mark_eV": -3.2}, "O 2p": {"electrons_per_atom": 5.1, "centre_eV": -2.25, "lower_mark_eV": -4.8, "upper_mark_eV": -0.5}, "Cl 3p": {"electrons_per_atom": 5.7, "centre_eV": -2.33, "lower_mark_eV": -3.2, "upper_mark_eV": -1.3}}, "shares_within_0.3_eV_of_the_valence_band_top_percent": {"O 2p": 92, "Ca 3d": 5, "Cl 3p": 2, "the rest": 1}, "shares_within_0.3_eV_of_the_conduction_band_bottom_percent": {"Ca 3d": 11, "B 2p": 2, "O 2p": 2, "Cl 3p": 1, "the rest": 84}, "shares_of_the_highest_filled_state_percent": {"O 2p": 97, "Ca 3d": 2, "the rest": 1}, "shares_of_the_lowest_empty_state_percent": {"Ca 3d": 8, "B 2p": 2, "O 2p": 1, "the rest": 90}}, "structure": {"cell": {"a": 3.937, "b": 8.69, "c": 12.383, "beta": 100.43}, "sites": [["Ca", "4e", 0.1703, 0.1205, 0.1169], ["Ca", "4e", 0.2049, 0.6179, 0.1389], ["B", "4e", 0.2095, 0.1337, 0.8442], ["O", "4e", 0.0166, 0.1403, 0.9273], ["O", "4e", 0.2761, 0.2299, 0.2954], ["O", "4e", 0.3013, 0.5098, 0.3117], ["Cl", "4e", 0.3033, 0.6267, 0.9119]], "relaxed_in": "r²SCAN", "starting_structure": "a measured one from the Crystallography Open Database"}, "ground_state": {"method": "r²SCAN", "program": "our DFT code", "energy_above_hull_meV_per_atom": 0, "magnetic_order": "none"}, "notes_on_the_results": {"notes": ["The rest of the states lies in shells that aren't named, such as most elements' outer s, or in no orbital, as between the atoms. At the conduction-band bottom it is so large that the named shells are a poor description. Most metals' empty p shells aren't projected on, so their neighbours' counts and shares take in part of that weight."]}, "run_times": {"this_property": ["Our DFT code, r²SCAN single point with density of states, 2 runs (28 atoms, 63 k-points, 490-point k-mesh for the density of states): 41 to 45 s each on 16 vCPUs (AMD EPYC).", "Of these, the runs added for the analysis of the shells (methods run: r²SCAN) used 11 vCPU-minutes.", "Of these, the runs added for the analysis of the band edges (methods run: r²SCAN) used 12 vCPU-minutes.", "A calculation may also rest on runs that weren't added for it."]}}